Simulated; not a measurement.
{"formula": "Li2Te", "space_group": "Fm-3m", "property": "large polarons", "method": {"name": "r²SCAN, by Fröhlich's model and Feynman's solution of it, from the band masses, the Born charges and the vibrations at Γ", "program": "dft", "known_error": "In our tests on six simple semiconductors and halides, the electrons' coupling lay within 20% of the value that follows from measurements in five (listed by Devreese, arXiv:cond-mat/0004497) and was half of it in CuCl (whose measured phonon we took from memory), and holes, edges of d or f bands and compounds of Pb, Bi or Po weren't tested."}, "notes": ["Spin–orbit coupling is left out. Where an edge is made of the levels of Te, other than s levels, it can change that carrier's mass severalfold, and the other values change with the mass.", "Masses are in electron masses, at the polar phonons' energy from each band edge, and α is the Fröhlich coupling. The model leaves out short-range forces, which can trap a carrier whatever its α.", "The remaining notes are on the crystal's structure and ground state.", "The gap in r²SCAN is typically 20 to 30% too narrow, by our tests.", "With spin–orbit coupling a gap in r²SCAN is usually too narrow, so it needn't be nearer the real one than the gap without."], "caution": "The crystal's structure or ground state is in some doubt; see the notes after the results.", "values": {"electron_frohlich_coupling": 1.05, "electron_polaron_binding_meV": 44, "electron_polaron_mass_m_e": 0.43, "hole_frohlich_coupling": 1.62, "hole_polaron_binding_meV": 69, "hole_polaron_mass_m_e": 1.2, "mean_longitudinal_polar_phonon_meV": 41}, "structure": {"cell": {"a": 6.512}, "sites": [["Li", "8c", 0.25, 0.25, 0.25], ["Te", "4a", 0, 0, 0]], "relaxed_in": "r²SCAN", "starting_structure": "a measured one from the Crystallography Open Database"}, "ground_state": {"method": "r²SCAN", "program": "dft", "energy_above_hull_meV_per_atom": 0, "magnetic_order": "none"}, "notes_on_the_results": {"notes": ["ε∞ is 4.56 and ε₀ is 8.11, and 1/ε∞ − 1/ε₀, as a mean over directions, is 0.0959. The longitudinal polar modes that screen most lie at about 41 meV.", "Electrons, at X: the conductivity mass is 0.35, and α uses ⟨√m⟩² = 0.36. Summed over the polar modes, α is 1.05, and with a mean phonon of 41 meV the length √(ħ/2mω) is 15.9 Å. The polaron is bound by 44.0 meV, and its mass is 0.43.", "Holes, at Γ: the conductivity mass is 0.83, and α uses ⟨√m⟩² = 0.87, over 3 bands. Summed over the polar modes, α is 1.62, and with a mean phonon of 41 meV the length √(ħ/2mω) is 10.3 Å. The polaron is bound by 68.5 meV, and its mass is 1.2. With the band's anisotropy, the coupling is taken to add to the polaron's mass as α = 1.80 would in a round band. The bands' mixing, which is left out, would make the polaron heavier. By direction and band, the masses run from about 0.21 to 3.7 or more, so one mass stands for them only roughly.", "The remaining notes are on the crystal's structure and ground state.", "Learned potentials relaxed some other structures of this formula and put them higher, and DFT didn't calculate them, so one may still be lower."]}, "run_times": {"this_property": ["r²SCAN DFPT Γ-point phonons, permittivity and Born charges with their ground state (3 atoms, 5×5×5 k-mesh, further k-points of its own for the field's response): 8 s on 4 vCPUs (Intel Xeon Platinum 8488C).", "r²SCAN single point with band energies, 2 runs (3 atoms, 5×5×5 k-mesh): 4 s (bands at 56 k-points) and 4 s (bands at 49 k-points) on 4 vCPUs (AMD EPYC).", "Together these used 64 vCPU-seconds."]}}